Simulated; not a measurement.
{"material": "amorphous Ta₀.₈Ti₀.₂O₂.₀₆N₀.₂₃ on 4H-SiC", "family": "amorphous insulators on GaN and silicon carbide", "design": {"channel": "4H-SiC", "host": "Ta", "guest": "Ti", "share": 0.2, "nitrogen": 0.1}, "what": "one periodic stack of amorphous Ta₀.₈Ti₀.₂O₂.₀₆N₀.₂₃ and 4H-SiC(0001), with two interfaces", "formula": "Ta24Ti6C120H24N8O72Si120", "method": "Quenched from the melt with the learned potential PET-MAD, and partly relaxed in r²SCAN with the channel's inner planes held. The barriers use this stack's line-up, HSE06 edges for the channel, and dielectric-dependent PBE0 edges for the vibrating glass. The channel is two mirrored halves, whose backs are capped with hydrogen and face each other across a gap.", "check_against_measurements": {"summary": "Barriers for holes were compared with 18 photoemission values from three groups, mostly of simple oxides on GaN. A change of insulator within one group's values was 0.63 eV off, against 1.03 eV for predicting no change, but among the metal oxides alone it was hardly better than predicting no change. Barriers for electrons failed the same check (1.6 eV off, no better than no change), and oxynitrides, the interface's own dipole and the other properties are unchecked.", "properties": {"barrier for holes": {"bar": "missed, with an error in a change of 0.63 eV, where 0.5 was allowed and predicting no change gives 1.03", "least_change_taken_as_resolved": "0.65 eV"}}, "failed": {"barrier for electrons": "an error in a change of 1.63 eV, against a bar of 0.50 and 1.60 for predicting no change"}}, "known_limit": "Against 12 measured cases on GaN and SiC, ten of this method's conduction edges were within about 0.8 eV, as often high as low. MgO's was about 3 eV too low, and that of an oxide of Al and Ti 1.5 eV too high. So a change in the barrier for electrons between insulators was no better than predicting none.", "caveats": ["By our own rule, a cell is partly crystallised if its cations' strongest Bragg peak is over half a perfect crystal's. Glassy ones have 0.15 to 0.4 of it, and some lie between.", "The hybrid's gaps of these glasses can miss those of real films by about 2 eV either way. Silica's is 9.9 eV against a measured 8.9 (Afanas'ev and Stesmans, 2000), and MgO's barriers on GaN are 2.3 eV for holes and 0.1 for electrons, against a measured 1.2 and 2.8 (Supardan and colleagues, 2019)."], "quench_ps": 13.8, "partly_crystallised": false, "strongest_bragg_peak_of_the_cations": 0.375, "barriers_ev": {"electrons": 0.188, "holes": 1.414}, "r2scan_gap_at_one_k_point_ev": 2.328, "largest_force_left_ev_angstrom": 0.118, "structure_from_learned_potential": {"lattice_angstrom": [[9.228, 5.328, 0.0], [-9.228, 5.328, 0.0], [0.0, 0.0, 47.533]], "sites_fractional": [["Si", 0.9981, 0.5057, 0.577], ["Si", 0.1694, 0.8356, 0.5753], ["Si", 0.0004, 0.0096, 0.5769], ["Si", 0.1684, 0.3391, 0.5755], ["Si", 0.3317, 0.6666, 0.5765], ["Si", 0.3271, 0.1617, 0.5794], ["Si", 0.5006, 0.5055, 0.578], ["Si", 0.6687, 0.8344, 0.5766], ["Si", 0.5005, 0.0028, 0.5764], ["Si", 0.6673, 0.3365, 0.5768], ["Si", 0.8334, 0.6705, 0.5758], ["Si", 0.8325, 0.1692, 0.576], ["C", 0.166, 0.6675, 0.563], ["C", 0.3348, 0.0033, 0.5633], ["C", 0.1686, 0.171, 0.5635], ["C", 0.3348, 0.5028, 0.5628], ["C", 0.5001, 0.835, 0.5643], ["C", 0.4965, 0.3329, 0.5661], ["C", 0.6667, 0.668, 0.5628], ["C", 0.8326, 0.003, 0.5632], ["C", 0.6665, 0.1697, 0.563], ["C", 0.8319, 0.5028, 0.5632], ["C", 0.0013, 0.8393, 0.5642], ["C", 0.9995, 0.3375, 0.564], ["Si", 0.1664, 0.6664, 0.5235], ["Si", 0.3339, 0.0012, 0.5236], ["Si", 0.1676, 0.1674, 0.5238], ["Si", 0.3339, 0.5004, 0.5235], ["Si", 0.5, 0.8336, 0.5239], ["Si", 0.4987, 0.3328, 0.5247], ["Si", 0.6663, 0.6665, 0.5235], ["Si", 0.8332, 0.0004, 0.5235], ["Si", 0.6665, 0.1671, 0.5235], ["Si", 0.8328, 0.5002, 0.5235], ["Si", 0.0, 0.8346, 0.5238], ["Si", 0.9998, 0.3342, 0.5237], ["C", 0.1667, 0.5, 0.5104], ["C", 0.3333, 0.8333, 0.5104], ["C", 0.1667, 1.0, 0.5104], ["C", 0.3333, 0.3333, 0.5104], ["C", 0.5, 0.6667, 0.5104], ["C", 0.5, 0.1667, 0.5104], ["C", 0.6667, 0.5, 0.5104], ["C", 0.8333, 0.8333, 0.5104], ["C", 0.6667, 1.0, 0.5104], ["C", 0.8333, 0.3333, 0.5104], ["C", 0.0, 0.6667, 0.5104], ["C", 0.0, 0.1667, 0.5104], ["Si", 0.1667, 0.5, 0.4706], ["Si", 0.3333, 0.8333, 0.4706], ["Si", 0.1667, 1.0, 0.4706], ["Si", 0.3333, 0.3333, 0.4706], ["Si", 0.5, 0.6667, 0.4706], ["Si", 0.5, 0.1667, 0.4706], ["Si", 0.6667, 0.5, 0.4706], ["Si", 0.8333, 0.8333, 0.4706], ["Si", 0.6667, 1.0, 0.4706], ["Si", 0.8333, 0.3333, 0.4706], ["Si", 0.0, 0.6667, 0.4706], ["Si", 0.0, 0.1667, 0.4706], ["C", 0.1667, 0.6667, 0.4573], ["C", 0.3333, 0.0, 0.4573], ["C", 0.1667, 0.1667, 0.4573], ["C", 0.3333, 0.5, 0.4573], ["C", 0.5, 0.8333, 0.4573], ["C", 0.5, 0.3333, 0.4573], ["C", 0.6667, 0.6667, 0.4573], ["C", 0.8333, 0.0, 0.4573], ["C", 0.6667, 0.1667, 0.4573], ["C", 0.8333, 0.5, 0.4573], ["C", 0.0, 0.8333, 0.4573], ["C", 0.0, 0.3333, 0.4573], ["Si", 0.1667, 0.6667, 0.4176], ["Si", 0.3333, 0.0, 0.4176], ["Si", 0.1667, 0.1667, 0.4176], ["Si", 0.3333, 0.5, 0.4176], ["Si", 0.5, 0.8333, 0.4176], ["Si", 0.5, 0.3333, 0.4176], ["Si", 0.6667, 0.6667, 0.4176], ["Si", 0.8333, 0.0, 0.4176], ["Si", 0.6667, 0.1667, 0.4176], ["Si", 0.8333, 0.5, 0.4176], ["Si", 0.0, 0.8333, 0.4176], ["Si", 0.0, 0.3333, 0.4176], ["C", 1.0, 0.5, 0.4045], ["C", 0.1667, 0.8333, 0.4045], ["C", 0.0, 0.0, 0.4045], ["C", 0.1667, 0.3333, 0.4045], ["C", 0.3333, 0.6667, 0.4045], ["C", 0.3333, 0.1667, 0.4045], ["C", 0.5, 0.5, 0.4045], ["C", 0.6667, 0.8333, 0.4045], ["C", 0.5, 1.0, 0.4045], ["C", 0.6667, 0.3333, 0.4045], ["C", 0.8333, 0.6667, 0.4045], ["C", 0.8333, 0.1667, 0.4045], ["Si", 1.0, 0.5, 0.3646], ["Si", 0.1667, 0.8333, 0.3646], ["Si", 0.0, 0.0, 0.3646], ["Si", 0.1667, 0.3333, 0.3646], ["Si", 0.3333, 0.6667, 0.3646], ["Si", 0.3333, 0.1667, 0.3646], ["Si", 0.5, 0.5, 0.3646], ["Si", 0.6667, 0.8333, 0.3646], ["Si", 0.5, 1.0, 0.3646], ["Si", 0.6667, 0.3333, 0.3646], ["Si", 0.8333, 0.6667, 0.3646], ["Si", 0.8333, 0.1667, 0.3646], ["C", 0.1667, 0.6667, 0.3514], ["C", 0.3333, 0.0, 0.3514], ["C", 0.1667, 0.1667, 0.3514], ["C", 0.3333, 0.5, 0.3514], ["C", 0.5, 0.8333, 0.3514], ["C", 0.5, 0.3333, 0.3514], ["C", 0.6667, 0.6667, 0.3514], ["C", 0.8333, 0.0, 0.3514], ["C", 0.6667, 0.1667, 0.3514], ["C", 0.8333, 0.5, 0.3514], ["C", 0.0, 0.8333, 0.3514], ["C", 0.0, 0.3333, 0.3514], ["H", 0.1667, 0.6667, 0.3289], ["H", 0.3333, 0.0, 0.3289], ["H", 0.1667, 0.1667, 0.3289], ["H", 0.3333, 0.5, 0.3289], ["H", 0.5, 0.8333, 0.3289], ["H", 0.5, 0.3333, 0.3289], ["H", 0.6667, 0.6667, 0.3289], ["H", 0.8333, 0.0, 0.3289], ["H", 0.6667, 0.1667, 0.3289], ["H", 0.8333, 0.5, 0.3289], ["H", 0.0, 0.8333, 0.3289], ["H", 0.0, 0.3333, 0.3289], ["Si", 0.0023, 0.506, 0.9993], ["Si", 0.1659, 0.8351, 0.0024], ["Si", 0.9995, 0.0004, 0.0006], ["Si", 0.1677, 0.3357, 0.9991], ["Si", 0.3288, 0.6718, 0.9982], ["Si", 0.3369, 0.1678, 0.0018], ["Si", 0.5035, 0.5049, 0.9986], ["Si", 0.6681, 0.8336, 0.9995], ["Si", 0.5018, 0.0034, 0.9991], ["Si", 0.6716, 0.3357, 0.0004], ["Si", 0.8348, 0.6687, 0.0023], ["Si", 0.8298, 0.1674, 0.9978], ["C", 0.1659, 0.6679, 0.0142], ["C", 0.3351, 0.0013, 0.0139], ["C", 0.1676, 0.1687, 0.0132], ["C", 0.3345, 0.504, 0.0111], ["C", 0.5004, 0.8341, 0.0118], ["C", 0.5033, 0.3376, 0.0124], ["C", 0.6671, 0.6679, 0.0138], ["C", 0.8331, 0.0019, 0.0123], ["C", 0.6672, 0.1684, 0.0135], ["C", 0.8361, 0.5027, 0.0138], ["C", 0.9992, 0.8359, 0.0143], ["C", 0.0, 0.3354, 0.0113], ["Si", 0.1665, 0.6663, 0.0533], ["Si", 0.3342, 0.0003, 0.0533], ["Si", 0.1665, 0.1671, 0.053], ["Si", 0.3336, 0.501, 0.0521], ["Si", 0.5, 0.8333, 0.0522], ["Si", 0.5009, 0.3345, 0.0528], ["Si", 0.6662, 0.6667, 0.0532], ["Si", 0.833, 0.0005, 0.0525], ["Si", 0.6668, 0.1667, 0.0528], ["Si", 0.8341, 0.5002, 0.0533], ["Si", 0.9996, 0.8338, 0.0537], ["Si", 0.9998, 0.3336, 0.0521], ["C", 0.1667, 0.5, 0.0661], ["C", 0.3333, 0.8333, 0.0661], ["C", 0.1667, 1.0, 0.0661], ["C", 0.3333, 0.3333, 0.0661], ["C", 0.5, 0.6667, 0.0661], ["C", 0.5, 0.1667, 0.0661], ["C", 0.6667, 0.5, 0.0661], ["C", 0.8333, 0.8333, 0.0661], ["C", 0.6667, 1.0, 0.0661], ["C", 0.8333, 0.3333, 0.0661], ["C", 0.0, 0.6667, 0.0661], ["C", 0.0, 0.1667, 0.0661], ["Si", 0.1667, 0.5, 0.1059], ["Si", 0.3333, 0.8333, 0.1059], ["Si", 0.1667, 1.0, 0.1059], ["Si", 0.3333, 0.3333, 0.1059], ["Si", 0.5, 0.6667, 0.1059], ["Si", 0.5, 0.1667, 0.1059], ["Si", 0.6667, 0.5, 0.1059], ["Si", 0.8333, 0.8333, 0.1059], ["Si", 0.6667, 1.0, 0.1059], ["Si", 0.8333, 0.3333, 0.1059], ["Si", 0.0, 0.6667, 0.1059], ["Si", 0.0, 0.1667, 0.1059], ["C", 0.1667, 0.6667, 0.1192], ["C", 0.3333, 0.0, 0.1192], ["C", 0.1667, 0.1667, 0.1192], ["C", 0.3333, 0.5, 0.1192], ["C", 0.5, 0.8333, 0.1192], ["C", 0.5, 0.3333, 0.1192], ["C", 0.6667, 0.6667, 0.1192], ["C", 0.8333, 0.0, 0.1192], ["C", 0.6667, 0.1667, 0.1192], ["C", 0.8333, 0.5, 0.1192], ["C", 0.0, 0.8333, 0.1192], ["C", 0.0, 0.3333, 0.1192], ["Si", 0.1667, 0.6667, 0.1589], ["Si", 0.3333, 0.0, 0.1589], ["Si", 0.1667, 0.1667, 0.1589], ["Si", 0.3333, 0.5, 0.1589], ["Si", 0.5, 0.8333, 0.1589], ["Si", 0.5, 0.3333, 0.1589], ["Si", 0.6667, 0.6667, 0.1589], ["Si", 0.8333, 0.0, 0.1589], ["Si", 0.6667, 0.1667, 0.1589], ["Si", 0.8333, 0.5, 0.1589], ["Si", 0.0, 0.8333, 0.1589], ["Si", 0.0, 0.3333, 0.1589], ["C", 1.0, 0.5, 0.172], ["C", 0.1667, 0.8333, 0.172], ["C", 0.0, 0.0, 0.172], ["C", 0.1667, 0.3333, 0.172], ["C", 0.3333, 0.6667, 0.172], ["C", 0.3333, 0.1667, 0.172], ["C", 0.5, 0.5, 0.172], ["C", 0.6667, 0.8333, 0.172], ["C", 0.5, 1.0, 0.172], ["C", 0.6667, 0.3333, 0.172], ["C", 0.8333, 0.6667, 0.172], ["C", 0.8333, 0.1667, 0.172], ["Si", 1.0, 0.5, 0.2119], ["Si", 0.1667, 0.8333, 0.2119], ["Si", 0.0, 0.0, 0.2119], ["Si", 0.1667, 0.3333, 0.2119], ["Si", 0.3333, 0.6667, 0.2119], ["Si", 0.3333, 0.1667, 0.2119], ["Si", 0.5, 0.5, 0.2119], ["Si", 0.6667, 0.8333, 0.2119], ["Si", 0.5, 1.0, 0.2119], ["Si", 0.6667, 0.3333, 0.2119], ["Si", 0.8333, 0.6667, 0.2119], ["Si", 0.8333, 0.1667, 0.2119], ["C", 0.1667, 0.6667, 0.2251], ["C", 0.3333, 0.0, 0.2251], ["C", 0.1667, 0.1667, 0.2251], ["C", 0.3333, 0.5, 0.2251], ["C", 0.5, 0.8333, 0.2251], ["C", 0.5, 0.3333, 0.2251], ["C", 0.6667, 0.6667, 0.2251], ["C", 0.8333, 0.0, 0.2251], ["C", 0.6667, 0.1667, 0.2251], ["C", 0.8333, 0.5, 0.2251], ["C", 0.0, 0.8333, 0.2251], ["C", 0.0, 0.3333, 0.2251], ["H", 0.1667, 0.6667, 0.2477], ["H", 0.3333, 0.0, 0.2477], ["H", 0.1667, 0.1667, 0.2477], ["H", 0.3333, 0.5, 0.2477], ["H", 0.5, 0.8333, 0.2477], ["H", 0.5, 0.3333, 0.2477], ["H", 0.6667, 0.6667, 0.2477], ["H", 0.8333, 0.0, 0.2477], ["H", 0.6667, 0.1667, 0.2477], ["H", 0.8333, 0.5, 0.2477], ["H", 0.0, 0.8333, 0.2477], ["H", 0.0, 0.3333, 0.2477], ["O", 0.0993, 0.5448, 0.8633], ["O", 0.2163, 0.0703, 0.855], ["Ta", 0.6731, 0.6863, 0.6382], ["O", 0.6492, 0.98, 0.9169], ["Ti", 0.3276, 0.9773, 0.7104], ["N", 0.2188, 0.9689, 0.7484], ["O", 0.696, 0.3469, 0.9663], ["O", 0.1062, 0.0378, 0.6601], ["O", 0.0499, 0.764, 0.6552], ["O", 0.0561, 0.4445, 0.7148], ["O", 0.7027, 0.5071, 0.9225], ["Ta", 0.6551, 0.2837, 0.8809], ["O", 0.9174, 0.4557, 0.6685], ["N", 0.2113, 0.1499, 0.9108], ["Ti", 0.0798, 0.5259, 0.8215], ["O", 0.3879, 0.624, 0.7269], ["O", 0.831, 0.6689, 0.6106], ["O", 0.7793, 0.0619, 0.7056], ["N", 0.5042, 0.5281, 0.6139], ["Ta", 0.2761, 0.7057, 0.8703], ["O", 0.011, 0.0025, 0.9655], ["O", 0.6959, 0.1907, 0.6658], ["Ta", 0.1544, 0.0938, 0.7342], ["O", 0.3677, 0.5128, 0.7781], ["O", 0.1986, 0.4524, 0.8173], ["O", 0.2982, 0.1285, 0.6142], ["Ta", 0.9127, 0.5854, 0.642], ["O", 0.0618, 0.1074, 0.7701], ["N", 0.9726, 0.1971, 0.6675], ["Ta", 0.4135, 0.5645, 0.82], ["O", 0.5619, 0.2909, 0.8127], ["Ta", 0.9275, 0.4434, 0.7524], ["Ti", 0.6512, 0.1031, 0.9373], ["O", 0.3437, 0.0425, 0.8144], ["Ta", 0.171, 0.3074, 0.7761], ["O", 0.0031, 0.5251, 0.9644], ["O", 0.5121, 0.1447, 0.9095], ["O", 0.3068, 0.9021, 0.8684], ["Ta", 0.1801, 0.7244, 0.9387], ["O", 0.5117, 0.6472, 0.6611], ["Ti", 0.8302, 0.4556, 0.9387], ["O", 0.9803, 0.9778, 0.7144], ["Ta", 0.3493, 0.53, 0.6378], ["O", 0.7844, 0.3051, 0.9134], ["O", 0.988, 0.5226, 0.6112], ["Ta", 0.7154, 0.2579, 0.808], ["O", 0.248, 0.3063, 0.7408], ["O", 0.2457, 0.5932, 0.6652], ["O", 0.2751, 0.3452, 0.6566], ["Ta", 0.694, 0.6713, 0.9431], ["O", 0.3361, 0.7836, 0.7706], ["O", 0.2556, 0.2534, 0.8074], ["O", 0.7405, 0.5692, 0.6571], ["O", 0.6829, 0.1145, 0.7817], ["Ta", 0.6738, 0.0711, 0.7404], ["Ta", 0.8634, 0.2815, 0.6896], ["O", 0.173, 0.323, 0.964], ["O", 0.0121, 0.334, 0.7687], ["Ta", 0.1493, 0.7726, 0.7595], ["O", 0.2885, 0.6902, 0.9092], ["O", 0.8229, 0.171, 0.6108], ["O", 0.7668, 0.4833, 0.87], ["O", 0.7922, 0.7626, 0.9081], ["O", 0.2889, 0.1284, 0.7048], ["O", 0.5259, 0.5236, 0.9638], ["Ta", 0.2344, 0.6067, 0.704], ["O", 0.8327, 0.6686, 0.9669], ["O", 0.8128, 0.1593, 0.9641], ["O", 0.3237, 0.6505, 0.6105], ["Ta", 0.1764, 0.1594, 0.9483], ["O", 0.4787, 0.4524, 0.8349], ["O", 0.7904, 0.8524, 0.6627], ["O", 0.636, 0.8731, 0.7494], ["O", 0.2442, 0.9084, 0.9201], ["Ta", 0.3141, 0.0642, 0.8938], ["O", 0.5484, 0.7353, 0.801], ["O", 0.5121, 0.0184, 0.6112], ["O", 0.9014, 0.3705, 0.8239], ["Ta", 0.8813, 0.6638, 0.8892], ["O", 0.1855, 0.8395, 0.6093], ["Ta", 0.2095, 0.9553, 0.6417], ["O", 0.5049, 0.0095, 0.9653], ["O", 0.4111, 0.6653, 0.8536], ["O", 0.154, 0.8291, 0.9687], ["O", 0.6787, 0.331, 0.6118], ["O", 0.6799, 0.8139, 0.965], ["Ti", 0.6696, 0.1698, 0.6281], ["O", 0.0073, 0.043, 0.6106], ["O", 0.1723, 0.3488, 0.6104], ["O", 0.4648, 0.2527, 0.8697], ["Ta", 0.463, 0.719, 0.763], ["O", 0.0733, 0.5831, 0.7841], ["N", 0.2229, 0.7647, 0.7173], ["Ti", 0.8897, 0.0031, 0.685], ["O", 0.217, 0.7355, 0.8283], ["O", 0.3349, 0.1672, 0.9669], ["Ta", 0.1025, 0.1935, 0.6406], ["O", 0.3382, 0.9664, 0.6676], ["O", 0.3003, 0.6798, 0.9646], ["Ta", 0.1729, 0.8881, 0.8309], ["O", 0.6823, 0.8267, 0.6105], ["N", 0.5025, 0.036, 0.7273], ["O", 0.6732, 0.1889, 0.8507], ["N", 0.7897, 0.2858, 0.727], ["O", 0.0044, 0.7817, 0.8605], ["N", 0.9917, 0.6327, 0.9165], ["Ta", 0.3776, 0.224, 0.8304], ["O", 0.9672, 0.633, 0.7421], ["O", 0.7803, 0.3995, 0.7787], ["O", 0.0824, 0.8314, 0.7963]]}, "structure_after_r2scan": {"lattice_angstrom": [[9.228, 5.328, 0.0], [-9.228, 5.328, 0.0], [0.0, 0.0, 47.533]], "sites_fractional": [["Si", 0.9975, 0.5031, 0.5767], ["Si", 0.1687, 0.8326, 0.5751], ["Si", 0.9994, 0.0067, 0.5767], ["Si", 0.1676, 0.3364, 0.5754], ["Si", 0.3308, 0.6639, 0.5764], ["Si", 0.3256, 0.1582, 0.5795], ["Si", 0.5002, 0.5027, 0.5777], ["Si", 0.6687, 0.8318, 0.5766], ["Si", 0.4995, 0.0001, 0.5763], ["Si", 0.6671, 0.3342, 0.5769], ["Si", 0.833, 0.6678, 0.5757], ["Si", 0.8317, 0.1663, 0.5759], ["C", 0.1655, 0.6652, 0.5629], ["C", 0.3339, 0.0006, 0.5633], ["C", 0.1679, 0.1688, 0.5635], ["C", 0.3339, 0.5003, 0.5627], ["C", 0.4998, 0.8327, 0.5644], ["C", 0.496, 0.3301, 0.5662], ["C", 0.6667, 0.6658, 0.5627], ["C", 0.8319, 0.0006, 0.5631], ["C", 0.6659, 0.1675, 0.563], ["C", 0.8314, 0.5004, 0.563], ["C", 0.0009, 0.8369, 0.5642], ["C", 0.9989, 0.3352, 0.564], ["Si", 0.1664, 0.666, 0.5234], ["Si", 0.3338, 0.0008, 0.5236], ["Si", 0.1676, 0.1671, 0.5238], ["Si", 0.3338, 0.5, 0.5235], ["Si", 0.4999, 0.8331, 0.524], ["Si", 0.4986, 0.3322, 0.5247], ["Si", 0.6663, 0.6661, 0.5235], ["Si", 0.8329, 0.9999, 0.5235], ["Si", 0.6664, 0.1668, 0.5235], ["Si", 0.8326, 0.4998, 0.5235], ["Si", 0.9999, 0.8342, 0.5239], ["Si", 0.9997, 0.3338, 0.5238], ["C", 0.1667, 0.5, 0.5104], ["C", 0.3333, 0.8333, 0.5104], ["C", 0.1667, 1.0, 0.5104], ["C", 0.3333, 0.3333, 0.5104], ["C", 0.5, 0.6667, 0.5104], ["C", 0.5, 0.1667, 0.5104], ["C", 0.6667, 0.5, 0.5104], ["C", 0.8333, 0.8333, 0.5104], ["C", 0.6667, 1.0, 0.5104], ["C", 0.8333, 0.3333, 0.5104], ["C", 0.0, 0.6667, 0.5104], ["C", 0.0, 0.1667, 0.5104], ["Si", 0.1667, 0.5, 0.4706], ["Si", 0.3333, 0.8333, 0.4706], ["Si", 0.1667, 1.0, 0.4706], ["Si", 0.3333, 0.3333, 0.4706], ["Si", 0.5, 0.6667, 0.4706], ["Si", 0.5, 0.1667, 0.4706], ["Si", 0.6667, 0.5, 0.4706], ["Si", 0.8333, 0.8333, 0.4706], ["Si", 0.6667, 1.0, 0.4706], ["Si", 0.8333, 0.3333, 0.4706], ["Si", 0.0, 0.6667, 0.4706], ["Si", 0.0, 0.1667, 0.4706], ["C", 0.1667, 0.6667, 0.4573], ["C", 0.3333, 0.0, 0.4573], ["C", 0.1667, 0.1667, 0.4573], ["C", 0.3333, 0.5, 0.4573], ["C", 0.5, 0.8333, 0.4573], ["C", 0.5, 0.3333, 0.4573], ["C", 0.6667, 0.6667, 0.4573], ["C", 0.8333, 0.0, 0.4573], ["C", 0.6667, 0.1667, 0.4573], ["C", 0.8333, 0.5, 0.4573], ["C", 0.0, 0.8333, 0.4573], ["C", 0.0, 0.3333, 0.4573], ["Si", 0.1667, 0.6667, 0.4176], ["Si", 0.3333, 0.0, 0.4176], ["Si", 0.1667, 0.1667, 0.4176], ["Si", 0.3333, 0.5, 0.4176], ["Si", 0.5, 0.8333, 0.4176], ["Si", 0.5, 0.3333, 0.4176], ["Si", 0.6667, 0.6667, 0.4176], ["Si", 0.8333, 0.0, 0.4176], ["Si", 0.6667, 0.1667, 0.4176], ["Si", 0.8333, 0.5, 0.4176], ["Si", 0.0, 0.8333, 0.4176], ["Si", 0.0, 0.3333, 0.4176], ["C", 1.0, 0.5, 0.4045], ["C", 0.1667, 0.8333, 0.4045], ["C", 0.0, 0.0, 0.4045], ["C", 0.1667, 0.3333, 0.4045], ["C", 0.3333, 0.6667, 0.4045], ["C", 0.3333, 0.1667, 0.4045], ["C", 0.5, 0.5, 0.4045], ["C", 0.6667, 0.8333, 0.4045], ["C", 0.5, 1.0, 0.4045], ["C", 0.6667, 0.3333, 0.4045], ["C", 0.8333, 0.6667, 0.4045], ["C", 0.8333, 0.1667, 0.4045], ["Si", 1.0, 0.5, 0.3646], ["Si", 0.1667, 0.8333, 0.3646], ["Si", 0.0, 0.0, 0.3646], ["Si", 0.1667, 0.3333, 0.3646], ["Si", 0.3333, 0.6667, 0.3646], ["Si", 0.3333, 0.1667, 0.3646], ["Si", 0.5, 0.5, 0.3646], ["Si", 0.6667, 0.8333, 0.3646], ["Si", 0.5, 1.0, 0.3646], ["Si", 0.6667, 0.3333, 0.3646], ["Si", 0.8333, 0.6667, 0.3646], ["Si", 0.8333, 0.1667, 0.3646], ["C", 0.1667, 0.6667, 0.3514], ["C", 0.3333, 0.0, 0.3514], ["C", 0.1667, 0.1667, 0.3514], ["C", 0.3333, 0.5, 0.3514], ["C", 0.5, 0.8333, 0.3514], ["C", 0.5, 0.3333, 0.3514], ["C", 0.6667, 0.6667, 0.3514], ["C", 0.8333, 0.0, 0.3514], ["C", 0.6667, 0.1667, 0.3514], ["C", 0.8333, 0.5, 0.3514], ["C", 0.0, 0.8333, 0.3514], ["C", 0.0, 0.3333, 0.3514], ["H", 0.1667, 0.6667, 0.3289], ["H", 0.3333, 0.0, 0.3289], ["H", 0.1667, 0.1667, 0.3289], ["H", 0.3333, 0.5, 0.3289], ["H", 0.5, 0.8333, 0.3289], ["H", 0.5, 0.3333, 0.3289], ["H", 0.6667, 0.6667, 0.3289], ["H", 0.8333, 0.0, 0.3289], ["H", 0.6667, 0.1667, 0.3289], ["H", 0.8333, 0.5, 0.3289], ["H", 0.0, 0.8333, 0.3289], ["H", 0.0, 0.3333, 0.3289], ["Si", 0.0012, 0.5025, 0.9995], ["Si", 0.1652, 0.8318, 0.002], ["Si", 0.9989, 0.9977, 0.0006], ["Si", 0.1673, 0.3333, 0.9987], ["Si", 0.3281, 0.6682, 0.9986], ["Si", 0.3364, 0.1651, 0.0017], ["Si", 0.5027, 0.5017, 0.9988], ["Si", 0.6677, 0.8306, 0.9997], ["Si", 0.5012, 0.0001, 0.9991], ["Si", 0.6702, 0.3327, 0.0007], ["Si", 0.8347, 0.6665, 0.0024], ["Si", 0.8291, 0.1643, 0.9979], ["C", 0.1652, 0.6653, 0.0143], ["C", 0.3343, 0.9986, 0.0136], ["C", 0.1672, 0.1666, 0.0131], ["C", 0.334, 0.5012, 0.0111], ["C", 0.5, 0.8314, 0.0118], ["C", 0.5023, 0.3349, 0.0125], ["C", 0.6667, 0.6653, 0.0139], ["C", 0.8328, 0.9995, 0.0123], ["C", 0.6665, 0.1656, 0.0135], ["C", 0.8353, 0.5004, 0.0137], ["C", 0.9993, 0.8337, 0.0142], ["C", 0.9997, 0.3328, 0.0112], ["Si", 0.1663, 0.6659, 0.0533], ["Si", 0.334, 0.9997, 0.0531], ["Si", 0.1664, 0.1667, 0.0529], ["Si", 0.3335, 0.5004, 0.0521], ["Si", 0.4999, 0.8328, 0.0522], ["Si", 0.5006, 0.3339, 0.0528], ["Si", 0.6661, 0.6662, 0.0532], ["Si", 0.8329, 1.0, 0.0525], ["Si", 0.6666, 0.1662, 0.0528], ["Si", 0.834, 0.4999, 0.0532], ["Si", 0.9996, 0.8335, 0.0535], ["Si", 0.9998, 0.3332, 0.052], ["C", 0.1667, 0.5, 0.0661], ["C", 0.3333, 0.8333, 0.0661], ["C", 0.1667, 1.0, 0.0661], ["C", 0.3333, 0.3333, 0.0661], ["C", 0.5, 0.6667, 0.0661], ["C", 0.5, 0.1667, 0.0661], ["C", 0.6667, 0.5, 0.0661], ["C", 0.8333, 0.8333, 0.0661], ["C", 0.6667, 1.0, 0.0661], ["C", 0.8333, 0.3333, 0.0661], ["C", 0.0, 0.6667, 0.0661], ["C", 0.0, 0.1667, 0.0661], ["Si", 0.1667, 0.5, 0.1059], ["Si", 0.3333, 0.8333, 0.1059], ["Si", 0.1667, 1.0, 0.1059], ["Si", 0.3333, 0.3333, 0.1059], ["Si", 0.5, 0.6667, 0.1059], ["Si", 0.5, 0.1667, 0.1059], ["Si", 0.6667, 0.5, 0.1059], ["Si", 0.8333, 0.8333, 0.1059], ["Si", 0.6667, 1.0, 0.1059], ["Si", 0.8333, 0.3333, 0.1059], ["Si", 0.0, 0.6667, 0.1059], ["Si", 0.0, 0.1667, 0.1059], ["C", 0.1667, 0.6667, 0.1192], ["C", 0.3333, 0.0, 0.1192], ["C", 0.1667, 0.1667, 0.1192], ["C", 0.3333, 0.5, 0.1192], ["C", 0.5, 0.8333, 0.1192], ["C", 0.5, 0.3333, 0.1192], ["C", 0.6667, 0.6667, 0.1192], ["C", 0.8333, 0.0, 0.1192], ["C", 0.6667, 0.1667, 0.1192], ["C", 0.8333, 0.5, 0.1192], ["C", 0.0, 0.8333, 0.1192], ["C", 0.0, 0.3333, 0.1192], ["Si", 0.1667, 0.6667, 0.1589], ["Si", 0.3333, 0.0, 0.1589], ["Si", 0.1667, 0.1667, 0.1589], ["Si", 0.3333, 0.5, 0.1589], ["Si", 0.5, 0.8333, 0.1589], ["Si", 0.5, 0.3333, 0.1589], ["Si", 0.6667, 0.6667, 0.1589], ["Si", 0.8333, 0.0, 0.1589], ["Si", 0.6667, 0.1667, 0.1589], ["Si", 0.8333, 0.5, 0.1589], ["Si", 0.0, 0.8333, 0.1589], ["Si", 0.0, 0.3333, 0.1589], ["C", 1.0, 0.5, 0.172], ["C", 0.1667, 0.8333, 0.172], ["C", 0.0, 0.0, 0.172], ["C", 0.1667, 0.3333, 0.172], ["C", 0.3333, 0.6667, 0.172], ["C", 0.3333, 0.1667, 0.172], ["C", 0.5, 0.5, 0.172], ["C", 0.6667, 0.8333, 0.172], ["C", 0.5, 1.0, 0.172], ["C", 0.6667, 0.3333, 0.172], ["C", 0.8333, 0.6667, 0.172], ["C", 0.8333, 0.1667, 0.172], ["Si", 1.0, 0.5, 0.2119], ["Si", 0.1667, 0.8333, 0.2119], ["Si", 0.0, 0.0, 0.2119], ["Si", 0.1667, 0.3333, 0.2119], ["Si", 0.3333, 0.6667, 0.2119], ["Si", 0.3333, 0.1667, 0.2119], ["Si", 0.5, 0.5, 0.2119], ["Si", 0.6667, 0.8333, 0.2119], ["Si", 0.5, 1.0, 0.2119], ["Si", 0.6667, 0.3333, 0.2119], ["Si", 0.8333, 0.6667, 0.2119], ["Si", 0.8333, 0.1667, 0.2119], ["C", 0.1667, 0.6667, 0.2251], ["C", 0.3333, 0.0, 0.2251], ["C", 0.1667, 0.1667, 0.2251], ["C", 0.3333, 0.5, 0.2251], ["C", 0.5, 0.8333, 0.2251], ["C", 0.5, 0.3333, 0.2251], ["C", 0.6667, 0.6667, 0.2251], ["C", 0.8333, 0.0, 0.2251], ["C", 0.6667, 0.1667, 0.2251], ["C", 0.8333, 0.5, 0.2251], ["C", 0.0, 0.8333, 0.2251], ["C", 0.0, 0.3333, 0.2251], ["H", 0.1667, 0.6667, 0.2477], ["H", 0.3333, 0.0, 0.2477], ["H", 0.1667, 0.1667, 0.2477], ["H", 0.3333, 0.5, 0.2477], ["H", 0.5, 0.8333, 0.2477], ["H", 0.5, 0.3333, 0.2477], ["H", 0.6667, 0.6667, 0.2477], ["H", 0.8333, 0.0, 0.2477], ["H", 0.6667, 0.1667, 0.2477], ["H", 0.8333, 0.5, 0.2477], ["H", 0.0, 0.8333, 0.2477], ["H", 0.0, 0.3333, 0.2477], ["O", 0.0884, 0.5106, 0.8635], ["O", 0.21, 0.0435, 0.8558], ["Ta", 0.6728, 0.6791, 0.6377], ["O", 0.6522, 0.9652, 0.9178], ["Ti", 0.3227, 0.9525, 0.7103], ["N", 0.2133, 0.9407, 0.7488], ["O", 0.6929, 0.3411, 0.9666], ["O", 0.1048, 0.028, 0.6601], ["O", 0.0456, 0.7531, 0.655], ["O", 0.0493, 0.4242, 0.7142], ["O", 0.7012, 0.4979, 0.9226], ["Ta", 0.6504, 0.2581, 0.8803], ["O", 0.9108, 0.4391, 0.6679], ["N", 0.2139, 0.1351, 0.9112], ["Ti", 0.071, 0.493, 0.8221], ["O", 0.3811, 0.5951, 0.7275], ["O", 0.8302, 0.6635, 0.6105], ["O", 0.7792, 0.0427, 0.7046], ["N", 0.5036, 0.5229, 0.6136], ["Ta", 0.2638, 0.6739, 0.871], ["O", 0.0109, 0.9984, 0.9655], ["O", 0.6907, 0.1736, 0.6657], ["Ta", 0.1522, 0.0686, 0.735], ["O", 0.3613, 0.4864, 0.7789], ["O", 0.1912, 0.4202, 0.8176], ["O", 0.2932, 0.122, 0.6143], ["Ta", 0.9075, 0.5729, 0.642], ["O", 0.0505, 0.081, 0.7696], ["N", 0.9745, 0.1878, 0.6674], ["Ta", 0.4073, 0.5389, 0.8206], ["O", 0.5527, 0.2603, 0.8116], ["Ta", 0.9223, 0.4162, 0.7522], ["Ti", 0.6514, 0.0896, 0.9376], ["O", 0.3382, 0.0104, 0.8158], ["Ta", 0.166, 0.2802, 0.7769], ["O", 0.001, 0.5178, 0.9644], ["O", 0.5078, 0.1202, 0.9089], ["O", 0.2958, 0.871, 0.8687], ["Ta", 0.1711, 0.7055, 0.9394], ["O", 0.5117, 0.6433, 0.6602], ["Ti", 0.8249, 0.4417, 0.9384], ["O", 0.9817, 0.9577, 0.7141], ["Ta", 0.348, 0.5232, 0.6372], ["O", 0.7779, 0.2877, 0.9138], ["O", 0.9875, 0.5181, 0.6109], ["Ta", 0.7063, 0.2269, 0.807], ["O", 0.2507, 0.2801, 0.7425], ["O", 0.2443, 0.581, 0.6654], ["O", 0.2773, 0.3381, 0.6562], ["Ta", 0.6925, 0.6659, 0.9436], ["O", 0.3354, 0.7579, 0.7709], ["O", 0.2456, 0.2164, 0.8072], ["O", 0.7348, 0.5564, 0.6565], ["O", 0.6755, 0.0847, 0.7806], ["Ta", 0.6708, 0.0446, 0.7392], ["Ta", 0.8602, 0.2642, 0.6888], ["O", 0.173, 0.3198, 0.9637], ["O", 0.0111, 0.3112, 0.7677], ["Ta", 0.1476, 0.7457, 0.7605], ["O", 0.271, 0.6588, 0.9099], ["O", 0.8205, 0.1659, 0.6108], ["O", 0.7556, 0.4584, 0.8703], ["O", 0.7878, 0.75, 0.9081], ["O", 0.2869, 0.1062, 0.7056], ["O", 0.5245, 0.5175, 0.9638], ["Ta", 0.2319, 0.5832, 0.7042], ["O", 0.833, 0.6661, 0.9669], ["O", 0.8136, 0.1555, 0.9641], ["O", 0.3211, 0.6448, 0.6105], ["Ta", 0.1757, 0.1544, 0.9484], ["O", 0.4702, 0.4225, 0.8343], ["O", 0.7972, 0.8428, 0.662], ["O", 0.6322, 0.8463, 0.7486], ["O", 0.2379, 0.8854, 0.9197], ["Ta", 0.3085, 0.0424, 0.8941], ["O", 0.5436, 0.7085, 0.8015], ["O", 0.5094, 0.0155, 0.6111], ["O", 0.8937, 0.337, 0.8228], ["Ta", 0.8672, 0.6417, 0.8895], ["O", 0.1857, 0.833, 0.609], ["Ta", 0.207, 0.9425, 0.6418], ["O", 0.504, 0.0024, 0.9653], ["O", 0.4008, 0.6339, 0.8549], ["O", 0.1508, 0.8201, 0.9683], ["O", 0.6803, 0.329, 0.612], ["O", 0.6796, 0.8096, 0.9651], ["Ti", 0.668, 0.1649, 0.6279], ["O", 0.0047, 0.0385, 0.6105], ["O", 0.1731, 0.3448, 0.6104], ["O", 0.4603, 0.227, 0.8692], ["Ta", 0.462, 0.6925, 0.7632], ["O", 0.0679, 0.5558, 0.7848], ["N", 0.2206, 0.7408, 0.7179], ["Ti", 0.8973, 0.9913, 0.6845], ["O", 0.2071, 0.7031, 0.8291], ["O", 0.3339, 0.1635, 0.9668], ["Ta", 0.1063, 0.1859, 0.6402], ["O", 0.3344, 0.9479, 0.6674], ["O", 0.2987, 0.6711, 0.9649], ["Ta", 0.1643, 0.8573, 0.8322], ["O", 0.6834, 0.8228, 0.6105], ["N", 0.4995, 0.0078, 0.7254], ["O", 0.6689, 0.1627, 0.8503], ["N", 0.784, 0.2606, 0.727], ["O", 0.9932, 0.7549, 0.8603], ["N", 0.9837, 0.6151, 0.9161], ["Ta", 0.3714, 0.1936, 0.8305], ["O", 0.9673, 0.6085, 0.7426], ["O", 0.7734, 0.3714, 0.7784], ["O", 0.0795, 0.8042, 0.7968]]}, "definitions": "The barrier for holes is the channel's valence edge less the insulator's, and that for electrons is the insulator's conduction edge less the channel's. By our own rule, the glass's valence edge passes over one filled level for every 20 anions, which in oxides usually puts it 0.2 to 0.7 eV under the highest, and with nitrogen can put it further. Its conduction edge passes over up to as many empty levels that are spread over fewer than ten atoms.", "run_times": ["r²SCAN and HSE06 on the channel's crystal (8 atoms): 8 s on 16 vCPUs (Intel Xeon).", "melt, quench and vibrations of the glass with PET-MAD, 6 runs (99 atoms): 1,449 to 2,530 s each on 4 vCPUs (AMD EPYC, Intel Xeon).", "r²SCAN relaxation of the glass in the DFT code, 6 runs (99 atoms): 272 to 1,160 s each on 16 vCPUs (AMD EPYC, Intel Xeon).", "levels of the glass in the DFT code, once with HSE06 and twice with dielectric-dependent PBE0, 6 runs (99 atoms): 320 to 517 s each on 16 vCPUs (AMD EPYC, Intel Xeon).", "melt and quench of the insulator on the channel with PET-MAD, 10 runs (278 atoms): 776 to 1,939 s each on 16 vCPUs (AMD EPYC, Intel Xeon).", "r²SCAN relaxation of the stack in the DFT code, 10 runs (374 atoms): 213 to 686 s each on 16 vCPUs (AMD EPYC, Intel Xeon)."]}